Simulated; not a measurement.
{"formula": "NaTlRuCl6", "space_group": "C2", "property": "Bader charges", "method": {"name": "r²SCAN+rVV10, with Bader's analysis of the density", "program": "our DFT code", "known_error": "In our tests on over 100 crystals, our DFT code's and VASP's mean charges of an element differed by 0.01 e in the median, and by about 0.3 e at most, in perchlorates, where our DFT code's match a calculation with all the electrons."}, "notes": ["Sites are numbered by element in the order of the structure's list, and are given only where an element's atoms differ by 0.05 e or more.", "A Bader charge is not an oxidation state: in a salt it's usually smaller, and in an alloy it also counts how the atoms share the space.", "Our own script averages the atoms' charges, and gives any maximum of the density on a bond between two like atoms of a non-metal or metalloid to those atoms.", "The values leave out spin–orbit coupling.", "The remaining notes are on the crystal's structure and ground state.", "Without a U, the gap in r²SCAN+rVV10 of a compound with moments on an open d shell can be several times too narrow.", "The magnetic orders were compared without spin–orbit coupling, which is strong on Ru, and can change which is lowest.", "r²SCAN+rVV10 can choose the wrong magnetic order, or give one to a crystal that really has none."], "caution": "The crystal's structure or ground state is in some doubt; see the notes after the results.", "values": {"mean_charges_e": {"Na": 0.89, "Tl": 0.81, "Ru": 1.43, "Cl": -0.52}, "charges_of_unlike_sites_e": {"Cl1": -0.56, "Cl2": -0.53, "Cl3": -0.49, "Cl4": -0.5, "Cl5": -0.53, "Cl6": -0.51}, "mean_basin_volumes_Å3": {"Na": 9.5, "Tl": 29.6, "Ru": 12.6, "Cl": 29.9}}, "structure": {"cell": {"a": 14.111, "b": 10.64, "c": 7.061, "beta": 115.31}, "sites": [["Na", "4c", 0.2303, 0, 0.1631], ["Tl", "2a", 0, 0.356, 0], ["Tl", "2b", 0, 0.7334, 0.5], ["Ru", "4c", 0.2402, 0.6348, 0.2906], ["Cl", "4c", 0.1193, 0.5963, 0.938], ["Cl", "4c", 0.1376, 0.5106, 0.409], ["Cl", "4c", 0.1392, 0.8081, 0.2804], ["Cl", "4c", 0.1429, 0.1633, 0.3614], ["Cl", "4c", 0.1603, 0.2636, 0.8244], ["Cl", "4c", 0.1648, 0.9619, 0.7349]], "relaxed_in": "r²SCAN+rVV10", "starting_structure": "a calculated one from the Alexandria database"}, "ground_state": {"method": "r²SCAN+rVV10", "program": "our DFT code", "energy_above_hull_meV_per_atom": 60, "magnetic_order": "antiferromagnetic"}, "notes_on_the_results": {"notes": ["The basins leave out 4% of the cell, where the density is under 0.001 electrons per bohr³.", "The remaining notes are on the crystal's structure and ground state.", "The crystal's relaxation began in space group P312 with 9 atoms in the primitive cell, and didn't keep that symmetry.", "The ground state's band edges weren't searched for again with spin–orbit coupling, so its gap with that may be too wide."]}, "run_times": {"this_property": ["Our DFT code, r²SCAN+rVV10 single point with Bader charges (36 atoms, 48 k-points, spin-polarised): 2.6 min on 16 vCPUs (Intel Xeon)."]}}